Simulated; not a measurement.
{"formula": "CaCu3O4", "space_group": "Pm-3n", "property": "relaxed structure and formation energy", "method": {"name": "r²SCAN", "program": "dft", "known_error": "On oxides and halides in our tests, it missed measured formation enthalpies by 0.07 eV per atom and volumes by 1% on average. Its competing phases and elements may have used one too. Put on one zero, their energies agreed within 0.13 meV per atom in nine of ten, but about one magnetic run in fifty ended in another state."}, "notes": ["A learned potential took the relaxation's first steps, and DFT finished it. No distortion of lower symmetry was looked for, except any that an order of spins or orbitals brings, so the crystal may be unstable against one.", "The hull is built from a list of measured and predicted phases of these elements, in the same method. Most of those were relaxed by a learned potential and then loosely by DFT, which in a few left the potential's cell as it was.", "In our tests the cohesive energies of 22 transition metals missed by 0.4 eV per atom on average, and a compound carries its elements' errors in proportion.", "The formation energy is relative to fcc Ca, fcc Cu and O₂ molecules.", "The relaxed crystal is itself among the listed phases, one from the Materials Project.", "Its gap is called direct or indirect in the zone of the magnetic cell, which is twice as large as the crystal's primitive cell and folds its bands.", "r²SCAN can choose the wrong magnetic order, or give one to a crystal that really has none."], "caution": "Some of these results are doubtful; see the notes after them.", "values": {"formation_energy_eV_per_atom": -1.402, "energy_above_hull_meV_per_atom": 0, "cohesive_energy_eV_per_atom": 4.54, "band_gap_eV": 0.2, "gap_is_direct": false, "least_direct_gap_eV": 0.58, "density_g_per_cm3": 5.74, "volume_Å3_per_atom": 10.65, "magnetic_order": "antiferromagnetic", "kind_of_order_is_decided_in_this_method": true, "net_moment_μB_per_formula_unit": 0.0, "dimensions_of_bonding": 3, "is_polar": false, "nearest_neighbours_Å": {"Cu–O": 1.96, "Ca–O": 2.4}, "neighbours": {"Ca": "8 O at 2.40 Å [CaO₈ cube]", "Cu": "4 O at 1.96 Å and 2 Cu at 2.77 Å [CuO₄ square]", "O": "3 Cu at 1.96 Å and 2 Ca at 2.40 Å"}, "shortest_distances_of_other_pairs_Å": {"Ca–Cu": 3.1}, "lowest_mixture_of_other_formulas": [{"formula": "CuO", "space_group": "C2/c", "share_of_atoms": 0.625, "formation_energy_eV_per_atom": -0.771, "structure_is_from": "the Materials Project"}, {"formula": "Ca2CuO3", "space_group": "Immm", "share_of_atoms": 0.375, "formation_energy_eV_per_atom": -2.418, "structure_is_from": "the Materials Project"}], "energy_above_that_mixture_meV_per_atom": -13}, "structure": {"cell": {"a": 5.544}, "sites": [["Ca", "2a", 0, 0, 0], ["Cu", "6c", 0.25, 0, 0.5], ["O", "8e", 0.25, 0.25, 0.25]], "relaxed_in": "r²SCAN", "before_relaxation": {"source": "a calculated one from the Materials Project", "space_group": "Pm-3n", "cell": {"a": 5.542}, "sites": [["Ca", "2a", 0, 0, 0], ["Cu", "6c", 0.25, 0, 0.5], ["O", "8e", 0.25, 0.25, 0.25]]}}, "notes_on_the_results": {"notes": ["Through its 8 O, Ca shares edges with 12 Cu, and corners with 8 Ca. Through its 4 O, Cu shares edges with 4 Ca, and corners with 8 Cu (Cu–O–Cu 120°).", "Learned potentials relaxed some other structures of this formula and put them higher, and DFT didn't calculate them. The nearest is in space group Cmmm, and is estimated to lie about 85 meV per atom higher.", "In its magnetic order, a distortion strains the crystal by up to 0.2% and shifts atoms by up to 0.03 Å, which is averaged out in the structure that is given.", "Without a U, the gap in r²SCAN of a compound with moments on an open d shell can be several times too narrow."]}, "run_times": {"relaxation_and_ground_state": ["The learned potential PET-MAD, first guess at the structure, which DFT may not use (16 atoms): 14 s on 4 vCPUs (AMD EPYC).", "r²SCAN single point, 5 runs (16 atoms): from 7 s (256 k-points, light settings) to 23 s (256 k-points, spin-polarised, light settings) on 4 vCPUs (AMD EPYC), summing to 69 s.", "r²SCAN single point, 10 runs (spin-polarised): from 9 s to 18 s (both of those: 16 atoms, 256 k-points, light settings) on 16 vCPUs (AMD EPYC), summing to 2.4 min.", "r²SCAN relaxation, 2 runs (spin-polarised): 11 s (16 atoms, 256 k-points, 4 steps) and 18 s (32 atoms, 54 k-points, 5 steps) on 16 vCPUs (AMD EPYC).", "r²SCAN single point with band energies, 3 runs (32 atoms, 128 k-points, spin-polarised): from 17 s (bands at 9 k-points) to 36 s (bands at 67 k-points) on 16 vCPUs (AMD EPYC), summing to 71 s.", "Together these used 71 vCPU-minutes."]}}